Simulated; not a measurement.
{"formula": "UGa3", "space_group": "Pm-3m", "property": "orbital make-up of the electronic states", "method": {"name": "r²SCAN, with Löwdin's projections of the states", "program": "our DFT code", "known_error": "In our tests on 61 crystals, our DFT code and VASP agreed within 0.05 eV on a centre and 1 point on a share nine times in ten, but another choice of orbitals often changes a share by 10 to 60% of itself, and typically moves a centre by 0.1 eV, or by 0.3 for an early metal's d and 0.7 for a metal's p."}, "notes": ["Our DFT code projects the states on free atoms' orbitals, made orthogonal by Löwdin's method, and our own script averages over energy, so counts and shares are approximate.", "A shell's centre is the mean energy of the middle 80% of its filled states, over all its element's atoms, and its marks are the means around their 10% and 90% points. Its count includes its share of the bonds, so a formally empty shell has one too.", "Energies are from the Fermi level, and states are counted down to −12 eV, or −17 for U 6d, Ga 4s and Ga 4p. A shell may have gaps between its marks, so its centre is a mean and needn't be a level. Weight in a distant band can pull a mark far out, and the centre too.", "In reality the 5f states of U are much changed by spin–orbit coupling and by correlation, which are left out, so their figures are only a rough guide.", "Densities of states are of both spins, and are converged to about 5%, except beside narrow peaks and in dips. Those at the Fermi level are averaged over about 0.1 eV, so beside a steep edge they take in its tail.", "The rest of the states lies in shells that aren't named, such as most elements' outer s, or in no orbital, as between the atoms. Most metals' empty p shells aren't projected on, so their neighbours' counts and shares take in part of that weight.", "The d shell of U is wide enough to take in part of the neighbours' states, so its weight in the filled states and at the Fermi level can be too high.", "The remaining notes are on the crystal's structure and ground state.", "A partly filled 5f shell has several states in r²SCAN, and a calculation can end in one that is up to 0.1 eV per atom above the lowest, with another gap and another ranking of the magnetic orders. In our tests, r²SCAN's volumes for metals with moments on uranium ran from 4% too small to 7% too large.", "DFT can miss strong correlation in the 5f bands of uranium, so the real states at the Fermi level may be quite different.", "r²SCAN can give a metal moments that are too large, or that the real one lacks, and can choose the wrong order."], "caution": "The crystal's structure or ground state is in some doubt; see the notes after the results.", "structure": {"cell": {"a": 4.256}, "sites": [["U", "1a", 0, 0, 0], ["Ga", "3c", 0, 0.5, 0.5]], "relaxed_in": "r²SCAN", "starting_structure": "a measured one from the Crystallography Open Database"}, "values": {"filled_shells": {"U 6d": {"electrons_per_atom": 3.2, "centre_eV": -2.95, "lower_mark_eV": -6.9, "upper_mark_eV": -0.7}, "U 5f": {"electrons_per_atom": 2.9, "centre_eV": -0.86, "lower_mark_eV": -1.9, "upper_mark_eV": -0.4}, "Ga 4s": {"electrons_per_atom": 1.0, "centre_eV": -5.89, "lower_mark_eV": -8.7, "upper_mark_eV": -2.9}, "Ga 4p": {"electrons_per_atom": 1.7, "centre_eV": -2.88, "lower_mark_eV": -7.5, "upper_mark_eV": -0.8}}, "states_at_the_fermi_level_per_eV_per_atom": 0.41, "mean_states_per_eV_per_atom_in_ranges_from_the_fermi_level": {"−1.5 to 0 eV": 0.88, "−0.3 to 0 eV": 0.43, "0 to 0.3 eV": 0.38, "0 to 1.5 eV": 1.16}, "shares_at_the_fermi_level_percent": {"U 5f": 41, "Ga 4p": 30, "U 6d": 24, "Ga 4s": 3, "the rest": 2}, "states_at_the_fermi_level_per_eV_per_atom_of_its_element": {"U 6d": 0.39, "U 5f": 0.67, "Ga 4s": 0.019, "Ga 4p": 0.16}}, "ground_state": {"method": "r²SCAN", "program": "our DFT code", "energy_above_hull_meV_per_atom": 0, "magnetic_order": "antiferromagnetic"}, "notes_on_the_results": {"notes": ["Within 1.5 eV of the Fermi level the density of states, per eV and atom and averaged over about 0.1 eV, is highest (2.19) at +1.30 eV. Within 1.5 eV of the Fermi level it is lowest (0.33) at +0.25 eV.", "The remaining notes are on the crystal's structure and ground state.", "Learned potentials relaxed some other structures of this formula and put them higher, and DFT didn't calculate them, so one may still be lower.", "The ground state's moments on uranium are the spins alone, without the orbital moments that spin–orbit coupling brings. The real moments on uranium, and their order, may be quite different, and in many such metals they vanish."]}, "run_times": {"this_property": ["Our DFT code, r²SCAN single point with density of states (8 atoms, 7×7×7 k-mesh, 14×14×14 k-mesh for the density of states, spin-polarised): 14 s on 16 vCPUs (AMD EPYC)."]}}